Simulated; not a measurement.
{"property": "core-level binding energies and their shifts (XPS)", "surface": "Mo(110), with half a layer of O in threefold hollows (2×1)", "species": "H2O2 (hydrogen peroxide), adsorbed whole. 1 of its O is bonded to 1 Mo of the surface. It donates 2 hydrogen bonds.", "structure_from": "r²SCAN+rVV10 in our DFT code relaxed it, after a search with a learned potential. It's the lowest structure found in which the adsorbate stays whole, but the search also met a lower product of a reaction. In that functional it lies at -0.97 eV from the clean slab and the free adsorbate.", "series": ["Core levels after adsorption of oxidants on Mo(110), with half a layer of O in threefold hollows (2×1), changing the oxidant", "Core levels after adsorption of H2O2 on metals with adsorbed O, changing the metal, with its usual cover of O", "Core levels after adsorption of H2O2 on the metals, nitrides and oxides that meet in selective deposition, changing the surface"], "slab": "The slab was cut from the bulk crystal, with 4 atomic layers. The lowest 2 are held at the bulk's places. Here its cell has 64 Mo, 10 O and 2 H in all, on 1.12 nm², which makes 0.89 of the added species per nm². The pattern of O is borrowed from W(110).", "definition": "A binding energy is the energy that takes one electron out of that atom's core shell, with the other electrons relaxed and the nuclei held, as in the main line of an X-ray photoelectron spectrum (XPS). It counts from the Fermi level. For a shift from a gas, the clean face's work function is added. A shift is this line less the other, so that a positive one is a higher binding energy. Its initial-state part is the change in the depth of the shell's Kohn–Sham level without a hole, and its final-state part is the rest, which is negative where the hole is better screened. Satellites, multiplets and vibrations are left out.", "method": "Plane-wave PAW DFT in VASP 6.6.1, in r²SCAN, RPBE and PBEsol, all on that one structure, with a cutoff of 450 eV, real-space projectors, Gaussian smearing of 0.15 eV, a Γ-centred 3×3 mesh, and the Coulomb kernel cut off across the vacuum. The PAW files are Mo_sv, O and H. Each energy is the difference of two self-consistent total energies, with and without the hole (ΔSCF). The hole is spherical and has no spin, and the rest of the core is frozen. The runs have no spin. The electron goes to the Fermi level. Our own classical correction, for a charge and its mirror image with the calculated dipole, takes out the repulsion of the hole's periodic images. Charges are Bader's, from critic2, and count the hole's own. They're only a rough guide to a shift, since a hole makes its atom's basin swell, and the border between two atoms of one element moves easily. So a species' gain of Bader electrons overstates what the hole draws from the slab, most of all where its atom is bonded to the surface. A bond here is a distance within about 0.4 Å of the sum of two covalent radii.", "scale": "The calculation gives only differences, so each functional is made to match one measured line of each element, which no shift depends on: O 1s at 539.9 eV in H2O gas (as given by Ozaki et al., 2016); Mo 3d5/2 at 227.9 eV from the Fermi level in molybdenum (as given by the X-Ray Data Booklet).", "known_errors": "Our lab check was on faces of metals, clean and with atoms or small molecules. r²SCAN missed 19 measured shifts of the substrate's own top atoms by 0.07 eV on average, or 20% of their mean size (RPBE by 0.06 eV and PBEsol by 0.06 eV), and by 0.1 at most, and had the right sign in 15 of the 15 of 0.2 eV or more. It missed 34 binding energies by 0.20 eV on average, or 0.05% (RPBE by 0.26 eV and PBEsol by 0.27 eV), and by 0.7 at most. In a change of those from one species or surface to another it missed by 0.29 eV, or 23% of the changes' mean size. That met our own marks. On the molecules by which we chose the PAW files, r²SCAN's shifts differed on average from those of all-electron PySCF, whose whole core relaxes, by 0.03 eV for O (2%; 8 molecules; 0.05 eV in the final-state part alone) and 0.17 eV for Mo (3%; 4 molecules; 0.04 eV in the final-state part alone). In tests on Al, Cu or Ru, a line moved by 0.02 eV on average and 0.07 at most with the holes twice as far apart, at the same coverage (6 holes, in PBEsol); by 0.01 eV on average and 0.02 at most with a finer k-mesh (6 holes, in PBEsol); by 0.04 eV on average and 0.14 at most with a cutoff of 600 eV and exact projectors (6 holes, in r²SCAN). At the top of a tall species the holes' distance moved one by 0.11 eV. No thicker slab of a metal was tested. No shift of a surface species from a free molecule was checked against measurements, and such a one also has the error of the face's vacuum level. The lines are for this coverage, and include the field of the species in the other cells. In three PBEsol tests outside metals, a quarter of the coverage moved a line by 0.14 to 0.37 eV, or 14 to 27% of the species' change to the vacuum level. A line also depends on its structure: bonds 0.02 Å shorter moved one molecule's Hf 4f by 0.22 eV.", "substrate": {"about": "Its own lines are of a hole in a supercell of 64 atoms of the bulk crystal, at the slab's calculated lattice. The scales' crystals have lattices of their own, so even a pure metal's line can differ a little from the one that sets its scale.", "binding_energy_eV": {"Mo 3d5/2": {"r²SCAN": 227.9, "RPBE": 227.9, "PBEsol": 227.9}}, "clean_face's_work_function_eV": {"r²SCAN": 5.09, "RPBE": 4.9, "PBEsol": 5.16}, "work_function_with_the_species_in_r²SCAN_eV": 4.56}, "lines": [{"line": "O 1s", "atom": "O1", "which_is": "O in H2O2, bonded to H and O, and to Mo of the surface", "atoms_like_it_with_itself": 1, "bond_lengths_ang": {"H": [0.98], "O": [1.47], "surface Mo": [2.37]}, "hydrogen_bonds": ["donated to O, 2.21 Å from the H"], "height_over_the_clean_face's_outermost_heavy_atom_ang": 1.1, "binding_energy_eV": {"r²SCAN": 533.14, "RPBE": 533.01, "PBEsol": 533.09}, "shifts": [{"from": "free H2O2's O bonded to H and O", "eV": {"r²SCAN": -2.65, "RPBE": -2.94, "PBEsol": -2.72}, "initial-state_part_in_r²SCAN_eV": 2.55, "final-state_part_in_r²SCAN_eV": -5.2}], "in_r²SCAN": {"bader_charge_without_and_with_the_hole_e": [-0.67, -0.6], "species'_gain_of_bader_electrons_with_the_hole": 0.9, "correction_for_the_hole's_images_already_included_eV": 0.0}}, {"line": "O 1s", "atom": "O2", "which_is": "O in H2O2, bonded to H and O", "atoms_like_it_with_itself": 1, "bond_lengths_ang": {"H": [0.98], "O": [1.47]}, "hydrogen_bonds": ["donated to O, 2.17 Å from the H"], "height_over_the_clean_face's_outermost_heavy_atom_ang": 1.3, "binding_energy_eV": {"r²SCAN": 532.73, "RPBE": 532.6, "PBEsol": 532.67}, "shifts": [{"from": "free H2O2's O bonded to H and O", "eV": {"r²SCAN": -3.05, "RPBE": -3.34, "PBEsol": -3.15}, "initial-state_part_in_r²SCAN_eV": 2.29, "final-state_part_in_r²SCAN_eV": -5.34}], "in_r²SCAN": {"bader_charge_without_and_with_the_hole_e": [-0.65, null], "species'_gain_of_bader_electrons_with_the_hole": 0.92, "correction_for_the_hole's_images_already_included_eV": 0.0}}, {"line": "Mo 3d5/2", "atom": "Mo3", "which_is": "surface Mo bonded to O and 10 Mo, and to O of the species", "atoms_like_it_with_itself": 1, "bond_lengths_ang": {"O": [2.1], "Mo": "2.59 to 3.24", "species O": [2.37]}, "height_over_the_clean_face's_outermost_heavy_atom_ang": -1.1, "binding_energy_eV": {"r²SCAN": 228.08, "RPBE": 228.04, "PBEsol": 228.05}, "shifts": [{"from": "the substrate's own line", "eV": {"r²SCAN": 0.18, "RPBE": 0.14, "PBEsol": 0.15}, "initial-state_part_in_r²SCAN_eV": 0.33, "final-state_part_in_r²SCAN_eV": -0.15}], "in_r²SCAN": {"bader_charge_without_and_with_the_hole_e": [0.46, 0.03], "correction_for_the_hole's_images_already_included_eV": 0.0}}], "agreement_of_the_functionals": {"shifts_whose_sign_they_agree_on": 3, "shifts_whose_sign_they_disagree_on": 0, "their_mean_span": "0.21 eV, or 11% of the shifts' mean size"}, "clean_face's_top_atoms'_binding_energies_in_r²SCAN_eV": ["O bonded to 3 Mo, 0.0 Å deep: 530.12", "Mo bonded to 2 O and 10 Mo, 1.1 Å deep: 228.29", "Mo bonded to O and 10 Mo, 1.2 Å deep: 228.05", "Mo bonded to 14 Mo, 3.4 Å deep: 228.01"], "structure": {"about": "In Å, with z along the outward normal. The atoms with lines are numbered, and the rest of the species and the slab's nearest atoms follow.", "cell_ang": [[10.891, 0.0, 0.0], [-3.63, 10.268, 0.0], [0.0, 0.0, 20.0]], "atoms": ["O1 0.00 0.00 0.00", "O2 -0.49 -1.38 0.16", "Mo3 0.12 0.71 -2.26", "H -1.42 -1.20 0.40", "H 0.95 -0.12 0.22", "O 1.64 1.60 -1.12", "O -2.95 -1.00 -1.12", "O 2.45 -1.01 -1.12", "Mo -2.46 0.62 -2.28", "Mo -1.52 -1.94 -2.26", "Mo -0.74 3.28 -2.33", "Mo -0.65 -0.61 -4.52", "Mo 1.17 1.94 -4.47", "Mo 1.08 -1.88 -2.37", "Mo 3.00 0.62 -2.27", "O -2.05 -3.58 -1.14", "Mo -1.56 1.94 -4.52", "Mo 2.10 3.19 -2.27", "Mo 2.07 -0.62 -4.47"]}, "run_times": ["the ground state of a slab in VASP, in PBEsol and then RPBE and then r²SCAN (76 atoms): 3,571 s on 16 vCPUs (AMD EPYC).", "a core hole of a slab in VASP, in PBEsol and then RPBE and then r²SCAN, 3 runs (76 atoms): 2,810 to 4,042 s each on 16 vCPUs (AMD EPYC, Intel Xeon)."]}